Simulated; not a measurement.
{"material": "amorphous Sn₇₂Ge₁₉In₉ oxide", "family": "amorphous oxide semiconductors", "design": {"base": "Sn", "second": "Ge", "second_percent": 19, "third": "In", "third_percent": 9, "fourth": null, "fourth_percent": 0}, "nominal_atomic_percent": {"Ge": 6.43, "In": 3.05, "O": 66.16, "Sn": 24.37}, "method": "One cell of this glass, which learned potentials quenched from the melt and DFT then relaxed. One cell's values scatter about the glass's. Springs kept the hot anions from pairing. So fast a quench leaves more disorder than a real glass has, and the composition may really crystallise or unmix. VASP then calculated the cells in r²SCAN+rVV10 at one k-point, without spin. A cell counts as relaxed if no force is over 0.15 eV/Å. A learned potential proposes how the ions follow a strain or a field, and directions in which it slides are pinned. That can leave one cell's modulus a fifth too high. The moduli are Voigt's averages, an upper bound. Neighbours are counted within 1.32 times the cation's usual distance to its three nearest anions, and their means are over the cations. The mean bond length averages each kind of bond's median. The formation energy is from the elements' crystals and molecules, whose runs had their own cutoff and k-meshes, with no correction. The electrons' responses are plain r²SCAN's. ε∞ is from our DFT code, by perturbation theory on a 3×3×3 mesh, with the cells as VASP had relaxed them. The ions' part of κ is VASP's, with Born charges from a finite field at one k-point. The spectrum is VASP's, of independent electrons on a 3×3×3 mesh, with the empty bands raised by HSE06's shift. Tauc's line is fitted where α is 30,000 to 200,000 per cm, and no gap is given where it ends well below the cells' lowest transitions. The index is at 633 nm, from our DFT code's ε∞, with that spectrum's dispersion.", "check_against_measurements": {"summary": "Against measurements on dense films and bulk glasses of oxides and oxynitrides, this method's mean error, and its root-mean-square error in a change, were: density 1% low and 5% (45 cases); Young's modulus 18% low and 21% (29 cases); index 1% high and 3% (34 cases); dielectric constant κ 3% low and 37% (76 cases); Tauc gap 13% low and 23% (31 cases, and 1 with no value). Over amorphous materials of all sorts, they were 1% high and 2% for 50 bond lengths, and 1% high and 13% for 53 coordination numbers. No formation energy or thermal conductivity was compared. Those cases had ε∞ from VASP's finite field at one k-point, so the index and κ with our DFT code's ε∞ haven't been compared with measurements.", "properties": {"density": {"bar": "met", "least_change_taken_as_resolved": "12%"}, "Young's modulus": {"bar": "missed, with an error in a change of 21% (23% among films), against a bar of 11% and 64% for predicting no change", "least_change_taken_as_resolved": "26%"}, "refractive index": {"bar": "missed, with an error in a change of 4.1% among films, against a bar of 3.5% and 19% for predicting no change", "least_change_taken_as_resolved": "7%"}, "dielectric constant κ": {"bar": "missed, with an error in a change of 37% (45% among films), against a bar of 15% and 90% for predicting no change", "least_change_taken_as_resolved": "57%"}, "mean bond length": {"bar": "missed, with an error in a change of 2.7% among films, against a bar of 2% and 22% for predicting no change", "least_change_taken_as_resolved": "4%"}, "mean coordination number": {"bar": "missed, with an error in a change of 13% (15% among films), against a bar of 10% and 69% for predicting no change", "least_change_taken_as_resolved": "17%"}}}, "atoms_in_the_cell": {"Ge": 6, "In": 4, "O": 66, "Sn": 24}, "density_g_per_cm3": 6.473, "youngs_modulus_gpa": 129.071, "mean_coordination": 5.824, "mean_bond_length_angstrom": 2.052, "formation_energy_ev_per_atom": -1.746, "static_dielectric_constant": 14.824, "refractive_index": 2.127, "bulk_modulus_gpa": 103.878, "shear_modulus_gpa": 49.915, "electronic_dielectric_constant": 4.302, "hse06_gap_between_levels_at_gamma_ev": 2.326, "failures": [], "structure_from_the_learned_potential": {"cubic_cell_side_angstrom": 10.786, "positions_angstrom": {"Ge": [[7.355, 4.794, 1.95], [10.55, 3.177, 9.747], [4.118, 4.48, 1.117], [8.188, 0.412, 0.587], [5.989, 8.854, 0.129], [10.035, 9.043, 1.692]], "In": [[1.832, 9.791, 3.421], [5.051, 1.241, 0.36], [8.011, 8.331, 6.509], [9.989, 2.349, 2.413]], "O": [[3.508, 3.55, 7.843], [9.754, 1.678, 4.479], [5.794, 4.182, 6.933], [3.38, 6.533, 7.602], [8.115, 3.388, 2.749], [8.367, 5.191, 8.444], [10.144, 5.045, 3.02], [6.192, 10.322, 0.975], [8.755, 8.061, 8.404], [8.541, 6.279, 5.815], [1.876, 0.674, 2.051], [6.254, 9.432, 6.459], [8.464, 8.603, 4.458], [5.905, 3.242, 4.503], [3.065, 3.943, 2.478], [10.475, 9.79, 3.225], [0.263, 4.419, 8.684], [5.481, 6.308, 5.182], [2.772, 8.173, 2.621], [6.938, 0.533, 4.458], [0.483, 6.833, 4.583], [10.032, 1.038, 0.679], [9.699, 7.375, 2.094], [4.219, 6.202, 1.994], [10.404, 1.992, 7.293], [3.682, 5.498, 10.451], [7.388, 1.438, 7.478], [6.116, 4.039, 9.55], [7.503, 5.847, 3.38], [7.068, 1.851, 0.809], [1.342, 8.777, 7.247], [10.016, 6.908, 10.223], [0.994, 2.882, 3.434], [6.932, 7.446, 0.422], [5.793, 4.094, 1.66], [4.817, 1.471, 2.494], [5.914, 9.229, 9.168], [0.486, 4.21, 5.661], [4.949, 0.929, 6.302], [2.288, 1.301, 7.265], [2.07, 7.777, 9.736], [9.109, 10.201, 6.486], [7.933, 0.114, 9.587], [1.107, 2.034, 9.824], [8.301, 5.285, 0.572], [1.421, 5.93, 1.606], [3.463, 0.104, 4.381], [8.659, 9.47, 0.793], [2.858, 2.749, 4.999], [5.421, 8.698, 3.569], [2.971, 0.309, 10.256], [4.266, 8.376, 0.025], [10.547, 3.723, 0.657], [0.21, 6.621, 7.346], [8.976, 2.513, 9.344], [3.926, 9.762, 7.72], [8.326, 3.794, 6.336], [10.755, 10.186, 9.197], [2.812, 5.806, 4.741], [2.952, 8.487, 5.254], [8.402, 0.69, 2.52], [5.766, 6.744, 8.712], [1.05, 0.142, 5.172], [3.755, 2.911, 0.136], [0.801, 9.155, 0.881], [5.028, 1.431, 9.045]], "Sn": [[1.314, 4.956, 3.675], [1.85, 7.029, 6.189], [4.655, 5.056, 8.613], [8.963, 10.629, 4.444], [9.93, 4.921, 7.061], [4.213, 7.144, 3.855], [4.501, 2.845, 6.074], [2.946, 2.018, 3.091], [0.655, 2.134, 5.609], [5.92, 0.057, 7.928], [10.309, 5.695, 1.018], [7.407, 3.335, 8.231], [4.058, 8.085, 8.756], [7.876, 6.68, 9.649], [1.063, 0.225, 0.08], [0.172, 8.131, 8.838], [3.015, 1.967, 9.048], [2.475, 10.277, 6.441], [9.273, 0.605, 8.151], [6.891, 4.932, 5.26], [2.781, 7.227, 0.836], [9.331, 6.801, 3.986], [5.333, 10.203, 4.79], [6.734, 1.934, 2.963]]}}, "structure_relaxed_by_dft": {"cubic_cell_side_angstrom": 10.719, "positions_angstrom": {"Ge": [[7.308, 4.765, 1.927], [10.484, 3.15, 9.7], [4.086, 4.461, 1.116], [8.114, 0.404, 0.567], [5.965, 8.785, 0.176], [9.953, 8.973, 1.65]], "In": [[1.788, 9.71, 3.399], [5.014, 1.238, 0.347], [7.921, 8.249, 6.468], [9.927, 2.313, 2.398]], "O": [[3.459, 3.543, 7.78], [9.68, 1.669, 4.47], [5.756, 4.177, 6.896], [3.365, 6.499, 7.554], [8.078, 3.371, 2.752], [8.314, 5.154, 8.387], [10.098, 5.013, 3.029], [6.178, 10.274, 0.988], [8.688, 8.018, 8.358], [8.514, 6.233, 5.786], [1.836, 0.658, 2.018], [6.18, 9.352, 6.417], [8.382, 8.547, 4.419], [5.852, 3.237, 4.465], [3.044, 3.912, 2.484], [10.383, 9.727, 3.185], [0.281, 4.409, 8.659], [5.498, 6.323, 5.182], [2.753, 8.112, 2.624], [6.884, 0.545, 4.446], [0.523, 6.867, 4.525], [9.962, 1.012, 0.659], [9.61, 7.312, 2.067], [4.218, 6.165, 1.982], [10.332, 2.021, 7.257], [3.636, 5.481, 10.38], [7.335, 1.44, 7.386], [6.061, 4.023, 9.519], [7.459, 5.821, 3.353], [7.023, 1.869, 0.786], [1.323, 8.733, 7.186], [9.962, 6.868, 10.162], [0.985, 2.834, 3.418], [6.868, 7.345, 0.467], [5.752, 4.044, 1.668], [4.782, 1.453, 2.473], [5.889, 9.164, 9.139], [0.508, 4.201, 5.623], [4.89, 0.914, 6.263], [2.238, 1.299, 7.222], [2.059, 7.743, 9.664], [9.045, 10.116, 6.451], [7.85, 0.114, 9.491], [1.106, 2.009, 9.764], [8.262, 5.217, 0.543], [1.425, 5.885, 1.604], [3.42, 0.121, 4.316], [8.6, 9.385, 0.71], [2.832, 2.742, 4.975], [5.408, 8.662, 3.485], [2.982, 0.287, 10.185], [4.236, 8.344, 0.061], [10.506, 3.682, 0.682], [0.211, 6.576, 7.291], [8.902, 2.501, 9.304], [3.892, 9.734, 7.717], [8.276, 3.753, 6.281], [10.693, 10.127, 9.132], [2.83, 5.761, 4.725], [3.011, 8.446, 5.249], [8.33, 0.657, 2.494], [5.752, 6.704, 8.65], [1.02, 0.123, 5.144], [3.707, 2.904, 0.13], [0.81, 9.06, 0.87], [5.013, 1.454, 8.969]], "Sn": [[1.346, 4.907, 3.641], [1.853, 6.989, 6.145], [4.61, 5.036, 8.563], [8.89, 10.558, 4.423], [9.879, 4.868, 7.024], [4.22, 7.105, 3.831], [4.479, 2.834, 6.034], [2.923, 1.977, 3.077], [0.666, 2.124, 5.579], [5.903, 0.05, 7.89], [10.254, 5.648, 1.011], [7.342, 3.313, 8.19], [4.04, 8.047, 8.719], [7.815, 6.636, 9.595], [1.07, 0.208, 0.078], [0.16, 8.078, 8.772], [2.995, 1.963, 8.988], [2.465, 10.218, 6.406], [9.212, 0.607, 8.086], [6.868, 4.903, 5.221], [2.752, 7.197, 0.832], [9.299, 6.768, 3.97], [5.285, 10.135, 4.741], [6.686, 1.933, 2.937]]}}, "run_times": ["r²SCAN response to a field in our DFT code, 4 runs (100 to 101 atoms): 27 to 46 s each on one H100."]}